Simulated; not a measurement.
{"formula": "LiMn2F6", "space_group": "C2", "property": "magnetocrystalline anisotropy and orbital moments", "method": {"name": "r²SCAN with spin–orbit coupling, in the projected form, by second variation, without the spins' canting", "program": "dft", "known_error": "Our tests hardly cover such a crystal, and so don't give its error. r²SCAN has no unique form for spins that can tilt. On 60 random magnets with small cells, in the DFT code but with older PAW data and coarser k-meshes, the spin–orbit part in its multicollinear form, which we trust less, differed from the projected form's by a median of 21%, and had the other sign for 6."}, "notes": ["These values belong to the calculated collinear order, which may well not be the real one, and another order would have others.", "The anisotropy field is 2K/M, the magnetic hardness is √(K/μ₀M²), and the bound on the energy product is for a coercivity as large as that field.", "None of the insulators with first-row d³ or high-spin d⁵ ions that we set against measurement had a measured anisotropy over 0.3 meV per magnetic atom. Where the calculated one was larger, PBE and r²SCAN have differed by as much as a factor of two or three.", "The anisotropy is for 0 K, and includes the dipolar energy. We haven't tested the orbital moments against measurements.", "An element's sites are numbered as they come in the structure.", "The remaining notes are on the crystal's structure and ground state.", "In our tests on five chlorides and bromides, the gap in r²SCAN with a U was up to 1.5 eV too narrow. We have tested no fluoride, whose gap may be several eV too narrow.", "r²SCAN+U can choose the wrong magnetic order, or give one to a crystal that really has none."], "caution": "Some of these results are doubtful; see the notes after them.", "values": {"anisotropy_constant_MJ_per_m3": 0.97, "anisotropy_energy_meV_per_magnetic_atom": 0.33, "easy_axis": "[1 0 0.84]", "hard_axis": "[−0.52 0 1]", "direction_is_clear_of_the_known_error": null, "anisotropy_field_T": 2.5, "magnetic_hardness_parameter": 1.14, "bound_on_the_energy_product_kJ_per_m3": 187, "spin_magnetisation_T": 0.97, "orbital_moments_μB": {"spins along [1 0 0.84]": {"Mn2": -0.025}, "spins along b": {"Mn2": -0.004}}}, "structure": {"cell": {"a": 5.553, "b": 8.82, "c": 4.418, "beta": 92.01}, "sites": [["Li", "2a", 0, 0, 0], ["Mn", "2b", 0, 0.3087, 0.5], ["Mn", "2b", 0, 0.657, 0.5], ["F", "4c", 0.137, 0.5018, 0.2725], ["F", "4c", 0.1455, 0.8091, 0.2731], ["F", "4c", 0.1694, 0.1504, 0.2458]], "relaxed_in": "r²SCAN+U (U = 1.7 eV on Mn)", "starting_structure": "a calculated one from the Materials Project"}, "ground_state": {"method": "r²SCAN+U", "program": "dft", "energy_above_hull_meV_per_atom": 73, "magnetic_order": "ferromagnetic", "kind_of_order_is_decided_in_this_method": false}, "notes_on_the_results": {"notes": ["These values may be far off, even in sign, since it is an insulator whose Mn has 4 of one spin's d orbitals, and none of the other's, over 80% full.", "Spin–orbit coupling is added to the collinear state by second variation. In r²SCAN the spin moments within atomic spheres are Mn1 4.14, Mn2 3.33, F1 0.04, F2 0.05, F3 0.10 μB. This calculation leaves out the U, so its moments and gap differ from the ground state's. Without spin–orbit coupling, and on a rough k-mesh, the gap is about 0.6 eV.", "The easiest direction comes out as [1 0 0.84]. Spins along b cost 0.326 meV per magnetic atom more, and along [−0.52 0 1], the hardest, 0.358. The barrier between the first two is K = 0.97 MJ/m³. In our tests on insulators semilocal functionals have missed by as much as this K, so which direction is easiest is in some doubt.", "In meV per magnetic atom, the energy along b less that along [1 0 0.84] is made of +0.339 from spin–orbit coupling in second variation and −0.013 from the dipolar fields between the atoms (without a sample's shape). Half the change in each element's spin–orbit energy is Li +0.000, Mn +0.365, F −0.024. That splits what two elements cause together equally between them, and would add up to the first part if second order were exact.", "Orbital moments are means over a site's atoms, projected on orthogonalised (Löwdin) atomic orbitals, in second variation, and positive where parallel to the atom's spin.", "The dipolar part is summed over the spin density of the run without spin–orbit coupling. It leaves out each atom's field on itself, taking an atom to be all the points that lie nearest to it. With touching spheres as the atoms, it would be +0.003 meV per magnetic atom, in place of −0.013.", "In its projected form, r²SCAN sees the spin density only along the direction that is being tested, so a tilt of the spins away from that direction has no exchange field. Symmetry lets the spins cant when they lie along some of these directions. The projected form leaves out the energy of that canting, which can exceed the whole anisotropy, and reverse its sign. Second variation in the multicollinear form, which includes canting but can also give an ion a false anisotropy, above all one of spin ½, would make the whole energy along b less that along [1 0 0.84] +0.356 meV per magnetic atom, in place of +0.326.", "The finest k-mesh has 1,008 points, with a smearing of 0.05 eV. The directions are compared by their free energies at that smearing. The PAW data and the cutoff, of 627 eV, are the defaults of the DFT code.", "The remaining notes are on the crystal's structure and ground state.", "Another structure of this formula, one from the Materials Project in space group P321, lies 65 meV per atom below the crystal.", "The magnetic order is undecided, since the lowest states are too close to rank with confidence.", "The gap depends on the order: in r²SCAN+U and on the same k-points, another state, with opposed spins and no net moment, has a gap that is 0.18 eV wider."]}, "run_times": {"this_property": ["r²SCAN single point, 2 runs (9 atoms, spin-polarised): 15 s (80 k-points) and 20 s (126 k-points) on 4 vCPUs (Intel Xeon).", "NumPy and SciPy, dipolar sum over the spin density: 5 s on 4 vCPUs (Intel Xeon).", "r²SCAN single point with force-theorem magnetic anisotropy, continued from the converged state, 2 runs (9 atoms, 126 k-points, 1,008-point k-mesh for the non-self-consistent bands, spin-polarised): 3.0 min each on 4 vCPUs (Intel Xeon).", "Together these used 27 vCPU-minutes."]}}